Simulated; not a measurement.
{"film": "amorphous MgAl₂O₄", "guest": "La", "charge": "+3", "method": "Plane-wave PAW DFT in our DFT code, at Γ, in fixed periodic cells with one added atom of the guest. Many starts were proposed by a learned potential, and r²SCAN found every structure here, with a cutoff of 330 eV, coarse grids and a held total spin. Energies are single points at those structures, with a free spin and the program's search for lower electronic states, in r²SCAN, r²SCAN+rVV10 and PBEsol at 570 eV, and in HSE06 and DD-PBE0 at 510 eV. (The cutoffs are smooth, and the program's warnings quote their upper ends, 10% higher.) Another method may prefer another site, spin or path than r²SCAN's. DD-PBE0 is PBE0 with 1/ε∞ of exact exchange, here 0.36. A full shell with a wide gap was tested for a magnetic state only in r²SCAN. There is no spin–orbit coupling, and no thermal or zero-point term. A cell's highest filled and lowest empty Kohn–Sham levels are given where they lie at the guest, shifted for its images, which can put them outside the gap.", "cells": "The film is modelled by 6 periodic cells, with no surface, which were chosen from 8 for a low energy and a wide gap. First the learned potential PET-MAD-S 1.6 quenched them from the melt at a median rate of about 60 K/ps, with springs to keep hot anions from pairing. r²SCAN, in an earlier build of our DFT code, then aged each by keeping whichever of over 100 local disturbances lowered it, and r²SCAN+rVV10 relaxed it to zero stress. This record uses 2 of them.", "check_against_measurements": "This film and charge haven't been checked. In the method's main check, which it missed, singly charged ions' barriers in SiO₂ and As₂Se₃ were about a quarter too low. Six looser comparisons were from 56% too low to 31% too high, and four disputed or doubtful measurements were missed by factors of 2 to 9.", "known_errors": "Cells' barriers scatter by a median 21% of their mean. A missed chain leaves a barrier too high, and a missed site too low. Searched twice as hard from another seed, 11 barriers under 2.8 eV moved by a mean of 7% (37% at worst). Higher ones are usually too high: 11 moved by a mean of 12% (39% at worst), mostly downwards. The RPA, at r²SCAN's structures, differed from 113 full shells' barriers by a mean of 4%, and VASP's r²SCAN from 14 barriers by 1%. In cells four times as large, 9 barriers at charge +1 moved by a mean of 1.4%, and 3 other saddles weren't found again. Real films have rarer and deeper traps, and other defects, than a few small cells do.", "film_alone": {"atoms_in_a_cell": {"Al": 30, "Mg": 15, "O": 60}, "density_g_per_cm3": 3.11, "r²SCAN_permittivity_at_Γ_as_a_median_of_three_cells": {"static": 8.49, "optical": 2.79}, "gap_at_Γ_eV": {"r²SCAN": 4.29, "r²SCAN+rVV10": 4.22, "PBEsol": 3.54, "HSE06": 5.33, "DD-PBE0": 7.17}}, "definitions": "A cell's barrier is the highest top on the lowest chain of hops found that takes the guest from its lowest site to a site at least 10 Å away, and counts from the lowest site. The search, in r²SCAN, pulled the guest from the low sites in many directions, ran elastic bands between some of them, converged the saddles that mattered, and relaxed to both sides of each. The other methods were run only at the first site and r²SCAN's one or two highest tops, so they can miss their own highest. It's that atom's own barrier, with no field and no other defect. The charge is the whole cell's, and the barrier has no correction for its images. The film's strain energy is that of its atoms as they stand, with the guest taken away, over the untouched film. Its lasting change compares the last site with the first, each emptied and relaxed. Two of the film's atoms count as bonded up to 0.33 Å over their covalent radii's sum, unless both are Si, Ge, B or P and they share two or more N, O or C neighbours. A bond is listed as broken or made only if their distance also changes by over 0.5 Å, and a metal's contacts with metals, Si or Ge aren't listed.", "this_charge's_mean_energy_over_the_stablest_at_mid-gap_eV": {"r²SCAN": 0.0, "HSE06": 0.0}, "mean_barrier_eV": {"r²SCAN": 4.44, "r²SCAN+rVV10": 4.44, "PBEsol": 4.14, "HSE06": 4.36, "DD-PBE0": 4.45}, "methods_spread_percent_of_r²SCAN's": 7, "methods_agree_on_the_cells'_order": true, "rates": {"about": "log₁₀ of the rate a second of such a move, from each method's mean barrier, with an assumed prefactor of 10¹³ a second, no field, and the film and the charge unchanged. An error of 0.2 eV is 1.5 powers of ten at 400 °C.", "100 °C": {"r²SCAN": -47.0, "r²SCAN+rVV10": -47.0, "PBEsol": -42.9, "HSE06": -45.9, "DD-PBE0": -47.1, "r²SCAN's_slowest_and_fastest_cells": [-51.6, -42.3]}, "400 °C": {"r²SCAN": -20.2, "r²SCAN+rVV10": -20.2, "PBEsol": -18.0, "HSE06": -19.6, "DD-PBE0": -20.3, "r²SCAN's_slowest_and_fastest_cells": [-22.8, -17.6]}}, "by_cell": {"cell 1": {"search": "13 paths that a learned potential proposed, 167 pulls and 6 bands met 165 sites and 57 converged saddles, in 11,264 force calls, of which the last 4,907 gained little or nothing.", "barrier_eV": {"r²SCAN": 4.78, "r²SCAN+rVV10": 4.78, "PBEsol": 4.61, "HSE06": 4.74, "DD-PBE0": 4.88, "r²SCAN in VASP 6.6.1": 4.81}, "r²SCAN": {"lowest_site": {"film's_bonds_changed": {"broken": {"Al–O": 2, "Mg–O": 7}, "made": {"Al–O": 1, "Mg–O": 6}}, "neighbours_Å": "O 2.36, O 2.38, O 2.43, O 2.47, O 2.63, O 2.69, O 2.80, O 3.10", "guest's_Bader_charge_e": 2.2, "cell's_moment_μB": 0, "film's_strain_energy_eV": 5.27, "atoms_within_3.6_Å_of_the_guest_xyz": "O 2.06 1.08 -0.41; O -2.36 0.27 0.17; O -1.11 -1.88 1.06; O 0.78 -0.47 2.30; O -0.72 -1.86 -1.72; O -0.38 2.39 -1.17; O 0.72 2.32 1.39; Al 1.20 2.68 -0.37; O 0.90 -0.14 -2.96; Al -2.72 -1.38 0.65; Al 0.31 -2.28 2.14; Al 0.75 -1.89 -2.67; O 3.02 -1.37 0.68; Mg -0.88 -3.31 -0.38; Mg -2.02 1.88 -2.17; O 0.83 -3.35 0.75; Mg 2.37 1.07 -2.40; Al 0.34 0.79 3.49"}, "highest_top": {"distance_from_the_lowest_site_Å": 5.4, "film's_bonds_changed_since_then": {"broken": {"Al–O": 4, "Mg–O": 6}, "made": {"Al–O": 6, "Mg–O": 6}}, "neighbours_Å": "O 2.23, O 2.27, O 2.31, O 2.39, O 2.42, O 2.97", "guest's_Bader_charge_e": 2.08, "cell's_moment_μB": 0, "film's_strain_energy_eV": 8.07, "atoms_within_3.6_Å_of_the_guest_xyz": "O 1.57 -1.59 -0.12; O -0.39 0.56 2.16; O -2.07 0.82 -0.58; O 0.28 -0.44 -2.34; O 2.15 0.68 0.87; Al -2.11 1.31 1.57; O -1.05 2.66 0.79; Al -2.53 -0.68 -1.44; Al 1.81 -1.36 -1.95; Al 2.11 -1.34 1.66; Mg 1.18 1.79 2.24; O 0.62 -2.26 2.37; Al -1.62 2.74 -1.04; O -1.86 -2.34 -1.52; Al 3.23 0.96 -0.48; O 2.78 0.17 -2.04; O -2.88 -0.34 1.89; Al 0.05 0.93 -3.40; O -0.71 2.32 -2.58"}, "hops": [{"top_eV": 3.55, "neighbours_at_the_top_Å": "O 2.26, O 2.40, O 2.41, O 2.41, O 2.54, O 2.61, Mg 2.68, O 3.09", "next_site_eV": 0.46, "neighbours_there_Å": "O 2.30, O 2.33, O 2.51, O 2.57, O 2.63, O 2.73, O 2.98, O 3.29", "guest_moves_Å": 3.8, "film's_largest_move_Å": 4.8, "lesser_sites_passed": 12}, {"top_eV": 4.48, "neighbours_at_the_top_Å": "O 2.18, O 2.24, O 2.27, O 2.67, O 2.68, O 3.06, O 3.09", "next_site_eV": 1.44, "neighbours_there_Å": "O 2.29, O 2.41, O 2.44, O 2.58, O 2.62, O 2.71, O 2.94, O 2.97, O 3.25", "guest_moves_Å": 4.4, "film's_largest_move_Å": 4.9, "lesser_sites_passed": 7}, {"top_eV": 4.78, "neighbours_at_the_top_Å": "O 2.23, O 2.27, O 2.31, O 2.39, O 2.42, O 2.97", "next_site_eV": 0.41, "neighbours_there_Å": "O 2.23, O 2.27, O 2.38, O 2.51, O 2.88, O 2.89, O 2.89, O 2.96", "guest_moves_Å": 6.2, "film's_largest_move_Å": 3.5, "lesser_sites_passed": 14}, {"top_eV": 3.82, "neighbours_at_the_top_Å": "O 2.07, O 2.31, O 2.33, O 2.39, O 3.25", "next_site_eV": 0.18, "neighbours_there_Å": "O 2.25, O 2.30, O 2.41, O 2.41, O 2.50, O 2.62, O 2.72", "guest_moves_Å": 3.8, "film's_largest_move_Å": 3.6, "lesser_sites_passed": 11}, {"top_eV": 4.72, "neighbours_at_the_top_Å": "O 2.20, O 2.30, O 2.54, O 2.77, O 2.77, O 2.86, O 2.90, Al 2.99, O 3.27, O 3.32", "next_site_eV": 0.84, "neighbours_there_Å": "O 2.22, O 2.31, O 2.36, O 2.41, O 2.47, O 2.58, O 2.88, O 3.18", "guest_moves_Å": 3.4, "film's_largest_move_Å": 3.8, "lesser_sites_passed": 8}, {"top_eV": 4.65, "neighbours_at_the_top_Å": "O 2.17, O 2.36, O 2.43, O 2.47, O 2.50, O 2.50, O 2.88, O 3.21", "next_site_eV": 2.28, "neighbours_there_Å": "O 2.31, O 2.33, O 2.38, O 2.40, O 2.42, O 2.69, O 2.70, O 2.84", "guest_moves_Å": 6.2, "film's_largest_move_Å": 3.7, "lesser_sites_passed": 10}], "film's_bonds_changed_at_the_end": {"broken": {"Al–O": 2, "Mg–O": 10}, "made": {"Al–O": 3, "Mg–O": 10}}, "lasting_change_in_the_film_eV": -1.5}}, "cell 2": {"search": "12 paths that a learned potential proposed, 681 pulls and 18 bands met 177 sites and 71 converged saddles, in 23,885 force calls, of which the last 4,811 gained little or nothing. It had gone on from a lower site that was found after it first ended.", "barrier_eV": {"r²SCAN": 4.09, "r²SCAN+rVV10": 4.1, "PBEsol": 3.66, "HSE06": 3.98, "DD-PBE0": 4.03}, "r²SCAN": {"lowest_site": {"film's_bonds_changed": {"broken": {"Al–O": 2, "Mg–O": 8}, "made": {"Al–O": 3, "Mg–O": 5}}, "neighbours_Å": "O 2.44, O 2.46, O 2.56, O 2.60, O 2.63, O 2.67, O 2.70, O 2.97, O 3.26", "guest's_Bader_charge_e": 2.22, "cell's_moment_μB": 0, "film's_strain_energy_eV": 4.06, "atoms_within_3.6_Å_of_the_guest_xyz": "O 2.26 -0.93 0.02; O 1.36 2.04 0.11; O -0.14 -2.05 -1.53; O 1.24 0.55 -2.22; O -2.30 1.26 0.15; O -1.33 0.48 -2.26; O 0.11 0.95 2.53; O 0.52 -2.68 1.17; Al -1.52 -1.29 -2.50; O -2.35 -1.04 2.01; Al 2.26 1.79 -1.52; Al 2.14 -2.08 1.32; Al -2.56 1.51 -1.58; Mg -3.34 -0.56 0.40; Al 0.26 -3.38 -0.42; O -2.83 -1.49 -1.27; Mg 2.08 1.84 2.04; Mg 1.40 -1.54 -2.79; Al -1.50 0.09 3.15"}, "highest_top": {"distance_from_the_lowest_site_Å": 4.8, "film's_bonds_changed_since_then": {"broken": {"Al–O": 3, "Mg–O": 5}, "made": {"Al–O": 3, "Mg–O": 12}}, "neighbours_Å": "O 2.21, O 2.30, O 2.40, O 2.48, O 2.67, O 2.68, O 3.01, O 3.29", "guest's_Bader_charge_e": 2.1, "cell's_moment_μB": 0, "film's_strain_energy_eV": 7.24, "atoms_within_3.6_Å_of_the_guest_xyz": "O 1.19 1.83 -0.30; O 0.19 -1.78 -1.44; O -1.61 -0.10 -1.79; O -0.33 -0.36 2.43; O -1.48 1.90 1.17; O 2.44 -1.03 0.41; Al -1.62 -1.88 -1.35; Mg 2.26 -0.89 -1.74; O -2.14 -2.07 0.42; Al -1.75 0.66 2.41; Mg 0.42 2.80 1.29; O 1.53 0.81 -2.74; O 0.60 -2.80 1.62; Al 2.52 1.84 -1.54; Al 2.14 -2.05 1.84; Mg -1.16 -2.35 2.36"}, "hops": [{"top_eV": 3.11, "neighbours_at_the_top_Å": "O 2.13, O 2.40, O 2.45, O 2.58, O 2.87, O 2.95, O 2.97, O 3.17", "next_site_eV": 2.19, "neighbours_there_Å": "O 2.18, O 2.26, O 2.28, O 2.54, O 3.03, O 3.06, O 3.16, O 3.21", "guest_moves_Å": 4.6, "film's_largest_move_Å": 2.1, "lesser_sites_passed": 3}, {"top_eV": 4.09, "neighbours_at_the_top_Å": "O 2.21, O 2.30, O 2.40, O 2.48, O 2.67, O 2.68, O 3.01, O 3.29", "next_site_eV": 2.2, "neighbours_there_Å": "O 2.20, O 2.34, O 2.42, O 2.43, O 2.49, O 2.81, O 2.89", "guest_moves_Å": 3.5, "film's_largest_move_Å": 2.8, "lesser_sites_passed": 4}, {"top_eV": 2.72, "neighbours_at_the_top_Å": "O 2.22, O 2.39, O 2.43, O 2.48, O 2.51, O 2.72, O 2.86, O 3.01", "next_site_eV": 1.92, "neighbours_there_Å": "O 2.29, O 2.30, O 2.46, O 2.48, O 2.50, O 2.56, O 3.00, O 3.15, O 3.26", "guest_moves_Å": 0.7, "film's_largest_move_Å": 1.3}, {"top_eV": 3.09, "neighbours_at_the_top_Å": "O 2.20, O 2.31, O 2.41, O 2.45, O 2.52, O 2.61, O 2.75", "next_site_eV": 1.47, "neighbours_there_Å": "O 2.26, O 2.29, O 2.30, O 2.52, O 2.59, O 2.65, O 2.76", "guest_moves_Å": 3.2, "film's_largest_move_Å": 2.9, "lesser_sites_passed": 7}, {"top_eV": 1.88, "neighbours_at_the_top_Å": "O 2.25, O 2.33, O 2.39, O 2.40, O 2.46, O 2.68, O 2.86", "next_site_eV": 1.32, "neighbours_there_Å": "O 2.25, O 2.33, O 2.39, O 2.41, O 2.48, O 2.68, O 2.91", "guest_moves_Å": 0.2, "film's_largest_move_Å": 1.3, "lesser_sites_passed": 2}, {"top_eV": 3.05, "neighbours_at_the_top_Å": "O 2.19, O 2.21, O 2.36, O 2.73, O 2.97, O 3.05, O 3.29", "next_site_eV": 1.42, "neighbours_there_Å": "O 2.33, O 2.42, O 2.47, O 2.64, O 2.70, O 2.70, O 2.72, O 3.03", "guest_moves_Å": 2.9, "film's_largest_move_Å": 1.2}], "film's_bonds_changed_at_the_end": {"broken": {"Al–O": 5, "Mg–O": 5}, "made": {"Al–O": 3, "Mg–O": 7}}, "lasting_change_in_the_film_eV": 1.12}}}, "doubts": ["Some of these results are doubtful; see the notes after them."], "notes_on_the_results": {"doubts": ["In cell 2 the guest leaves the film damaged, so a lower way probably exists, which may be a collective one."]}, "run_times": ["further relaxations at one charge, in r²SCAN at the searches' cutoff, in our DFT code, 2 runs (106 atoms): 553 to 763 s each on 8 vCPUs (AMD EPYC).", "a stretch of the search for hops, in r²SCAN at the searches' cutoff, in our DFT code, 5 runs (106 atoms): 4,078 to 7,941 s each on 16 vCPUs (AMD EPYC, Intel Xeon).", "searches for saddles and their ends with a learned potential, and not DFT, 6 runs (106 atoms): 329 to 698 s each on one shared H100.", "saddles from proposed paths, in r²SCAN at the searches' cutoff, in our DFT code, 2 runs (106 atoms): 3,756 to 4,746 s each on 8 vCPUs (AMD EPYC, Intel Xeon).", "single points in r²SCAN, with the search for lower states, in our DFT code, 9 runs (105 to 106 atoms): 45 to 579 s each on 8 vCPUs (AMD EPYC, AMD EPYC 9755, Intel Xeon).", "single points in r²SCAN, then r²SCAN+rVV10, then PBEsol, with the search for lower states, in our DFT code, 5 runs (106 atoms): 57 to 187 s each on 8 vCPUs (AMD EPYC, AMD EPYC 9755, Intel Xeon).", "single points in HSE06, then DD-PBE0, with the search for lower states, in our DFT code, 5 runs (106 atoms): 14 to 33 s each on one H100.", "relaxations of the film with the guest taken out, in r²SCAN at the searches' cutoff, in our DFT code, 3 runs (105 atoms): 192 to 374 s each on 4 vCPUs (AMD EPYC 9755).", "a stretch of the search for hops, in r²SCAN at the searches' cutoff, in our DFT code, 2 runs (106 atoms): 287 to 473 s each on one H100.", "saddles from proposed paths, in r²SCAN at the searches' cutoff, in our DFT code (106 atoms): 96 s on one H100."]}